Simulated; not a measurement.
{"formula": "C16H18ClNO3", "space_group": "P-1", "property": "effective masses", "method": {"name": "r²SCAN+rVV10 without spin–orbit coupling or phonons, as the bare bands' conductivity masses, averaged over each edge's carriers at 300 K", "program": "The DFT code and BoltzTraP2 26.3.1"}, "notes": ["A carrier's mass is the harmonic mean over directions.", "The distance to the next band is the least at one k-point, among the states within 0.1 eV of the edge.", "Values are capped at 50 mₑ. A heavier mass is only rough, and the interpolation's noise can make it far too light.", "Coordinates of k are in the reciprocal axes of the conventional cell."], "caution": "The crystal's structure or ground state is in some doubt; see the notes after the results.", "structure": {"cell": {"a": 4.806, "b": 8.511, "c": 18.234, "alpha": 87.01, "beta": 87.04, "gamma": 81.01}, "sites": [["C", "2i", -0.0002, 0.2587, 0.3182], ["C", "2i", 0.0058, 0.0517, 0.1045], ["C", "2i", 0.0593, 0.1869, 0.6202], ["C", "2i", 0.1725, 0.2702, 0.2574], ["C", "2i", 0.1932, 0.9657, 0.8399], ["C", "2i", 0.1933, 0.6802, 0.9174], ["C", "2i", 0.2421, 0.6311, 0.6593], ["C", "2i", 0.2768, 0.5734, 0.3887], ["C", "2i", 0.2977, 0.1076, 0.5716], ["C", "2i", 0.344, 0.4917, 0.7008], ["C", "2i", 0.3719, 0.4341, 0.4304], ["C", "2i", 0.39, 0.6646, 0.5931], ["C", "2i", 0.3973, 0.8358, 0.822], ["C", "2i", 0.3973, 0.6917, 0.8622], ["C", "2i", 0.3978, 0.1414, 0.2417], ["C", "2i", 0.4187, 0.6101, 0.3225], ["H", "2i", 0.0485, 0.1523, 0.3537], ["H", "2i", 0.11, 0.885, 0.3702], ["H", "2i", 0.0779, 0.3384, 0.8724], ["H", "2i", 0.1336, 0.2116, 0.6734], ["H", "2i", 0.1541, 0.207, 0.0263], ["H", "2i", 0.1439, 0.3758, 0.2211], ["H", "2i", 0.1734, 0.9575, 0.088], ["H", "2i", 0.1897, 0.0787, 0.8097], ["H", "2i", 0.1816, 0.5718, 0.9504], ["H", "2i", 0.2382, 0.6671, 0.1305], ["H", "2i", 0.222, 0.079, 0.5191], ["H", "2i", 0.2318, 0.4613, 0.7514], ["H", "2i", 0.2562, 0.4092, 0.4812], ["H", "2i", 0.3118, 0.7702, 0.5599], ["H", "2i", 0.3468, 0.7171, 0.2898], ["H", "2i", 0.4, -0.0007, 0.5995], ["H", "2i", 0.4553, 0.1863, 0.5605], ["H", "2i", 0.4479, 0.4124, 0.1485], ["O", "2i", 0.0493, 0.6653, 0.4177], ["O", "2i", 0.0821, 0.6299, 0.1588], ["O", "2i", 0.4335, 0.0126, 0.277], ["N", "2i", -0.0014, 0.8066, 0.9318], ["Cl", "2i", 0.4245, 0.2612, 0.9449]], "relaxed_in": "r²SCAN+rVV10", "starting_structure": "a measured one from the Crystallography Open Database"}, "values": {"electron_mass_mₑ": 7.2, "electron_masses_by_direction_mₑ": {"along a": 2.5, "at 12° from b": "over 50", "at 10° from the normal to the ab plane": "over 50"}, "electron_density_of_states_mass_mₑ": 6.9, "effective_density_of_conduction_states_at_300_K_per_cm3": 4.5e+20, "conduction_bottom_at": "zone-boundary point k = (0, 0.5, 0)", "distance_to_the_next_conduction_band_eV": 0.02, "hole_mass_mₑ": 3.4, "hole_masses_by_direction_mₑ": {"at 2° from a": 1.2, "at 4° from the normal to the ac plane": 32, "normal to the ab plane": "over 50"}, "hole_density_of_states_mass_mₑ": 4.0, "effective_density_of_valence_states_at_300_K_per_cm3": 2e+20, "valence_top_at": "zone-boundary point k = (0.5, 0.5, 0.5)", "distance_to_the_next_valence_band_eV": 0.08}, "ground_state": {"method": "r²SCAN+rVV10", "program": "dft", "energy_above_hull_meV_per_atom": 194, "magnetic_order": "none"}, "notes_on_the_results": {"notes": ["Electrons, whose edge lies at the zone-boundary point k = (0, 0.5, 0): 2.53 mₑ along a, 65 at 12° from b and 230 at 10° from the normal to the ab plane, with a harmonic mean of 7.23. Their density-of-states mass, with all bands and valleys, is 6.88 mₑ. At the edge's own wavevector, the next band lies 0.03 eV higher. Among the states within 0.1 eV of the edge, that vertical distance falls to about 0.02 eV.", "Holes, whose edge lies at the zone-boundary point k = (0.5, 0.5, 0.5): 1.16 mₑ at 2° from a, 31.5 at 4° from the normal to the ac plane and 780 normal to the ab plane, with a harmonic mean of 3.36. Their density-of-states mass, with all bands and valleys, is 3.98 mₑ. At the edge's own wavevector, the next band lies 0.09 eV lower. Among the states within 0.1 eV of the edge, that vertical distance falls to about 0.08 eV.", "The remaining notes are on the crystal's structure and ground state.", "In our tests on crystals of molecules, so narrow a gap in r²SCAN+rVV10 was typically 25 to 40% narrower than HSE06's, which may itself be too narrow."], "on_the_method": {"known_error": "We have no test on crystals of molecules or on bands as narrow as its electrons' and holes', whose masses depend strongly on the functional, and whose real carriers often hop as small polarons."}}, "run_times": {"this_property": ["r²SCAN+rVV10 single point with band energies, 5 runs (78 atoms, 18 k-points): from 26 s (bands at 44 k-points) to 2.2 min (bands at 320 k-points) on 16 vCPUs (Intel Xeon), summing to 7.2 min.", "BoltzTraP2, band interpolation and Boltzmann transport (78 atoms, 4 bands, 517 irreducible k-points): 5 s on 4 vCPUs (AMD EPYC).", "Together these used 1.9 vCPU-hours."]}}